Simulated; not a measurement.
{"formula": "CoGa2Se4", "space_group": "I-4", "property": "phonon spectrum", "method": {"name": "harmonic phonons by finite displacements in r²SCAN", "program": "The DFT code for the forces and phonopy 4.13 for the interpolation, with our own scripts for the force constants and sums", "known_error": "In our tests of r²SCAN on magnetic insulators, mostly with a U, the highest optical frequency at Γ, without any longitudinal shift, was typically 1% from the measured one and at worst 35% (17 crystals), and the entropy, which lacks the spins' part, up to 22% too low (4)."}, "notes": ["The force constants are from frozen waves at 8 distinct wavevectors, on a superlattice that is at least 11 Å across.", "Its magnetic state has less symmetry than its space group, as has any distortion that comes with it, which can split modes, and where it makes two kinds of one named point, the softer is listed.", "The LO–TO splitting is from Born charges and ε∞ found by perturbation theory with PBEsol+U, on the crystal as relaxed in PBEsol+U, with a U of 3.32 eV on Co, so the longitudinal modes and the highest frequency are less sure than the rest.", "The optical frequencies at Γ are without the shift of the longitudinal modes.", "The sums over the modes are given whether or not the crystal survives to each temperature, and leave out anharmonicity, thermal expansion and the spins' part.", "An instability between the calculated wavevectors could be missed, as could a weak one to a uniform strain.", "The Debye temperature is that of a Debye spectrum with the same mean frequency, and can lie far from the usual one, which rests on the sound waves.", "The dispersion's lines are in the reciprocal axes of the conventional cell, and run from Γ up to the wave that doubles the primitive cell. A point with * is interpolated, which is least sure for the lowest branches, and can make a real mode imaginary. At ζ = 0 the longitudinal modes have their shift for that direction. The moments make some equivalent directions unlike. Each line is only one of those, and its indices don't say which.", "Wavevectors q are in the reciprocal axes of the conventional cell.", "The remaining notes are on the crystal's structure and ground state.", "r²SCAN can choose the wrong magnetic order, or give one to a crystal that really has none."], "caution": "The crystal's structure or ground state is in some doubt; see the notes after the results.", "values": {"has_imaginary_modes": false, "highest_frequency_cm-1": 266, "optical_frequencies_at_gamma_cm-1": [88, 89, 101, 105, 106, 128, 139, 181, 202, 220, 220, 229, 236, 236, 243, 245, 245, 250], "highest_longitudinal_frequency_at_gamma_cm-1": 266, "frequencies_at_zone_boundary_cm-1": {"q = (1/2, 1/2, 0)": [50, 58, 62, 69, 72, 79, 95, 107, 129, 162, 188, 191, 222, 227, 233, 236, 239, 241, 245, 252, 257], "q = (1/2, 0, 1/2)": [50, 65, 75, 84, 88, 94, 99, 111, 123, 145, 162, 189, 224, 226, 228, 233, 239, 243, 248, 253, 264], "q = (0, 0, 1)": [65, 65, 73, 73, 86, 91, 92, 92, 104, 140, 182, 198, 221, 221, 234, 234, 235, 248, 256, 256, 266]}, "dispersion_cm-1": {"(ζ, 0, 0)": {"ζ = 0": [0, 0, 0, 88, 89, 101, 105, 106, 128, 139, 181, 202, 220, 220, 229, 236, 240, 243, 245, 250, 266], "ζ = 1/4*": [37, 41, 49, 84, 89, 96, 103, 109, 126, 140, 175, 196, 222, 225, 227, 237, 239, 245, 245, 249, 265], "ζ = 1/2*": [61, 63, 68, 78, 88, 100, 104, 106, 120, 145, 164, 186, 225, 225, 232, 233, 240, 243, 247, 252, 263], "ζ = 3/4*": [65, 68, 71, 79, 85, 95, 98, 99, 110, 144, 176, 185, 222, 229, 231, 235, 238, 245, 253, 257, 259], "ζ = 1": [65, 65, 73, 73, 86, 91, 92, 92, 104, 140, 182, 198, 221, 221, 234, 234, 235, 248, 256, 256, 266]}, "(ζ, ζ, 0)": {"ζ = 0": [0, 0, 0, 88, 89, 101, 105, 106, 128, 139, 181, 202, 220, 220, 229, 236, 240, 243, 245, 250, 266], "ζ = 1/8*": [22, 29, 41, 88, 91, 93, 102, 110, 127, 140, 178, 199, 222, 222, 229, 237, 240, 242, 246, 249, 265], "ζ = 1/4*": [40, 56, 66, 76, 86, 88, 101, 107, 125, 144, 179, 196, 224, 225, 229, 236, 238, 243, 245, 252, 261], "ζ = 3/8*": [49, 64, 67, 74, 75, 82, 88, 110, 127, 155, 185, 193, 223, 227, 230, 236, 239, 242, 245, 253, 257], "ζ = 1/2": [50, 58, 62, 69, 72, 79, 95, 107, 129, 162, 188, 191, 222, 227, 233, 236, 239, 241, 245, 252, 257]}, "(0, 0, ζ)": {"ζ = 0": [0, 0, 0, 88, 89, 104, 105, 106, 130, 139, 181, 202, 220, 220, 235, 236, 236, 243, 245, 245, 265], "ζ = 1/4*": [19, 19, 29, 88, 88, 102, 103, 103, 125, 142, 182, 199, 220, 221, 236, 236, 238, 242, 247, 247, 265], "ζ = 1/2*": [38, 38, 56, 86, 86, 96, 98, 98, 117, 145, 185, 194, 221, 221, 235, 235, 238, 243, 251, 251, 266], "ζ = 3/4*": [54, 54, 78, 81, 81, 90, 93, 94, 109, 142, 183, 196, 221, 221, 235, 235, 235, 246, 254, 254, 266], "ζ = 1": [65, 65, 73, 73, 86, 91, 92, 92, 104, 140, 182, 198, 221, 221, 234, 234, 235, 248, 256, 256, 266]}}, "density_of_states": {"bin_width_cm-1": 20, "percent_of_modes": [0, 1, 6, 11, 15, 6, 4, 4, 4, 6, 0, 23, 17, 3]}, "mean_frequency_cm-1": 163, "mean_frequency_by_element_cm-1": {"Co": 179, "Ga": 175, "Se": 153}, "debye_temperature_of_the_mean_frequency_K": 313, "widest_gap_cm-1": 18, "branch_groups": [{"branches": 12, "range_cm-1": [0, 202], "kinetic_energy_percent": {"Se": 68, "Ga": 22}}, {"branches": 9, "range_cm-1": [220, 266], "kinetic_energy_percent": {"Se": 43, "Ga": 37, "Co": 20}}], "zero_point_energy_meV_per_atom": 30.3, "vibrational_free_energy_meV_per_atom": {"50 K": 30, "100 K": 25, "200 K": 5, "298 K": -26, "600 K": -165, "1000 K": -409}, "vibrational_entropy_J_per_K_mol_atoms": {"50 K": 4.3, "100 K": 12.5, "200 K": 25.9, "298 K": 35.0, "600 K": 51.9, "1000 K": 64.5}, "isochoric_heat_capacity_J_per_K_mol_atoms": {"50 K": 7.9, "100 K": 15.9, "200 K": 21.9, "298 K": 23.5, "600 K": 24.6, "1000 K": 24.8}, "isochoric_specific_heat_at_298_K_J_per_g_K": 0.319, "mean_on_site_force_constant_N_per_m": {"Co": 129, "Ga": 152, "Se": 133}, "rms_displacement_along_one_axis_at_298_K_Å": {"Co": 0.101, "Ga": 0.101, "Se": 0.099}, "rms_displacement_along_one_axis_at_0_K_Å": {"Co": 0.046, "Ga": 0.044, "Se": 0.043}, "rms_displacement_by_axis_at_298_K_Å": {"Co": {"c": 0.104, "perpendicular to c": 0.099}, "Ga": {"c": 0.098, "perpendicular to c": 0.102}, "Se": {"c": 0.1, "perpendicular to c": 0.099}}}, "structure": {"cell": {"a": 5.534, "c": 10.927}, "sites": [["Co", "2a", 0, 0, 0], ["Ga", "2b", 0, 0, 0.5], ["Ga", "2c", 0, 0.5, 0.25], ["Se", "8g", 0.2387, 0.2596, 0.8698]], "relaxed_in": "r²SCAN", "starting_structure": "a calculated one from the Alexandria database"}, "ground_state": {"method": "r²SCAN", "program": "dft", "energy_above_hull_meV_per_atom": 0, "magnetic_order": "antiferromagnetic"}, "notes_on_the_results": {"notes": ["The zone's boundary is listed only where a wave doubles the cell. The softest mode there has 56% of its kinetic energy on Se, 34% on Ga and 10% on Co.", "The forces are those of its calculated antiferromagnetic order at 0 K.", "The remaining notes are on the crystal's structure and ground state.", "Without a U, the gap in r²SCAN of a compound with moments on an open d shell can be several times too narrow."]}, "run_times": {"this_property": ["r²SCAN single point, 190 runs (spin-polarised): from 18 s (14 atoms, 96 k-points) to 81 s (28 atoms, 48 k-points) on 16 vCPUs (AMD EPYC), summing to 2.6 h.", "PBEsol+U single point, 4 runs (14 atoms, spin-polarised): from 15 s (18 k-points, light settings) to 27 s (32 k-points) on 4 vCPUs (AMD EPYC), summing to 83 s.", "PBEsol+U single point (14 atoms, 126 k-points, spin-polarised): 26 s on 16 vCPUs (AMD EPYC).", "PBEsol+U search for the lowest filling of the orbitals, 2 runs (14 atoms, 12 k-points, spin-polarised, light settings): 27 to 30 s each on 4 vCPUs (AMD EPYC).", "PBEsol+U relaxation (14 atoms, 32 k-points, spin-polarised, 5 steps): 19 s on 16 vCPUs (AMD EPYC).", "PBEsol+U single point with band energies, 2 runs (14 atoms, 126 k-points, spin-polarised): 30 s (bands at 30 k-points) and 77 s (bands at 132 k-points) on 16 vCPUs (AMD EPYC).", "PBEsol+U DFPT permittivity and Born charges with their ground state (14 atoms, 80 k-points, further k-points of its own for the field's response, spin-polarised): 3.1 min on 16 vCPUs (AMD EPYC).", "phonopy, phonon spectrum and thermal properties from given force constants (7 atoms): 5 s on 4 vCPUs (AMD EPYC).", "phonopy, phonon density of states from given force constants (7 atoms): 3 s on 4 vCPUs (AMD EPYC).", "phonopy, phonon dispersion from given force constants (7 atoms): 2 s on 4 vCPUs (AMD EPYC).", "Together these used 43 vCPU-hours."]}}